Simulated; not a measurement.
{"formula": "CuAu6Ga2", "space_group": "C2/m", "property": "electric field gradients and quadrupole couplings", "method": {"name": "r²SCAN", "program": "dft", "known_error": "These runs use's own PAW data, which differ from the ground state's."}, "notes": ["The gradients are for atoms at rest. Vzz is the tensor's principal value of largest size. A coupling is the size of eQVzz/h, for the isotope's tabulated quadrupole moment Q (Stone, IAEA, INDC(NDS)-0833, 2021). A site's number counts its element's sites in the structure's order.", "Spin–orbit coupling is left out, which can move the gradients at and beside Au. In our tests it moved some heavy elements' by next to nothing, and Bi's in Bi₂Se₃ by over half."], "caution": "Some of these results are doubtful; see the notes after them.", "values": {"sites": {"Cu": {"Vzz_1e21_V_per_m2": -2.3, "asymmetry": 0.01, "isotope": "63Cu", "quadrupole_coupling_size_MHz": 12.2, "highest_NQR_line_MHz": 6.12}, "Au1": {"Vzz_1e21_V_per_m2": -10.6, "asymmetry": 0.27, "Vzz_axis": "at 76° to its shortest bond (to Ga)", "isotope": "197Au", "quadrupole_coupling_size_MHz": 140, "highest_NQR_line_MHz": 70.9}, "Au2": {"Vzz_1e21_V_per_m2": -7.54, "asymmetry": 0.89, "Vzz_axis": "at 34° to its shortest bond (to Ga)", "isotope": "197Au", "quadrupole_coupling_size_MHz": 99.8, "highest_NQR_line_MHz": 56.1}, "Au3": {"Vzz_1e21_V_per_m2": 3.83, "asymmetry": 0.62, "Vzz_axis": "at 16° to its shortest bond (to Ga)", "isotope": "197Au", "quadrupole_coupling_size_MHz": 50.7, "highest_NQR_line_MHz": 26.9}, "Ga": {"Vzz_1e21_V_per_m2": -3.76, "asymmetry": 0.78, "isotope": "69Ga", "quadrupole_coupling_size_MHz": 15.6, "highest_NQR_line_MHz": 8.54}}}, "structure": {"cell": {"a": 11.749, "b": 3.928, "c": 8.443, "beta": 129.64}, "sites": [["Cu", "2a", 0, 0, 0], ["Au", "4i", 0.0138, 0, 0.6786], ["Au", "4i", 0.3061, 0, 0.3496], ["Au", "4i", 0.3354, 0, 0.9903], ["Ga", "4i", 0.3697, 0, 0.7065]], "relaxed_in": "r²SCAN", "starting_structure": "a calculated one from the Alexandria database"}, "ground_state": {"method": "r²SCAN", "program": "dft", "energy_above_hull_meV_per_atom": 40, "magnetic_order": "none"}, "notes_on_the_results": {"notes": ["By Löwdin's projections in the DFT code, Au1's d orbitals hold 9.72 electrons, and dxy + dx²−y² − (dxz + dyz)/2 − dz² is −0.01, with z along the axis of Vzz; Au2's d orbitals hold 9.67 electrons, and dxy + dx²−y² − (dxz + dyz)/2 − dz² is −0.01, with z along the axis of Vzz; Au3's d orbitals hold 9.71 electrons, and dxy + dx²−y² − (dxz + dyz)/2 − dz² is +0.01, with z along the axis of Vzz. These counts move charge from anions to cations, so they compare only between sites with like neighbours, and to about 0.03 electron. A positive imbalance makes Vzz more positive, but uneven p orbitals, which aren't counted, often outweigh it.", "The gradient at Au1, Au2 and Au3 is less sure than the known error says. Those of linear gold(I) were 11 to 38% too small, and those of square-planar gold(III) up to 1.9 mm/s off, most of all where the measured one is near zero.", "At Cu and Ga, a coarser mesh of k-points may change the gradient by up to a quarter, or by 0.04 × 10²¹ V/m² where it is small.", "Where the asymmetry is near 1, Vzz's sign and axis say little."]}, "run_times": {"this_property": ["r²SCAN single point with electric field gradients (9 atoms, 2,700 k-points): 84 s on 16 vCPUs (Intel Xeon).", "r²SCAN single point with electric field gradients on a coarser k-mesh as a check (9 atoms, 1,344 k-points): 1.8 min on 4 vCPUs (Intel Xeon).", "r²SCAN single point (9 atoms, 648 k-points): 19 s on 16 vCPUs (AMD EPYC).", "Together these used 35 vCPU-minutes."]}}